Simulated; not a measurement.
{"formula": "Sr4MnSn3O12", "space_group": "Im-3m", "property": "band gap", "method": {"name": "HSE06, without phonons or spin–orbit coupling, but for the values that name the coupling", "program": "dft", "known_error": "In our tests on 44 magnetic insulators of 3d metals, HSE06 missed the measured gap, mostly an edge of absorption, by 0.7 eV on average, and was usually too wide."}, "notes": ["Excitations within a partly filled d shell can absorb light far below this gap.", "That is with the moments along c, and is only an estimate, since a magnet's band edges may be other states in the two methods.", "The remaining notes are on the crystal's structure and ground state.", "r²SCAN+U can choose the wrong magnetic order, or give one to a crystal that really has none."], "caution": "The crystal's structure or ground state is in some doubt; see the notes after the results.", "values": {"band_gap_eV": 3.24, "gap_type": null, "least_direct_gap_eV": null, "band_gap_with_spin_orbit_eV": 3.23, "sizes_of_the_largest_moments_within_atomic_spheres_μB": {"Mn": 2.67}}, "structure": {"cell": {"a": 7.995}, "sites": [["Sr", "8c", 0.25, 0.25, 0.25], ["Mn", "2a", 0, 0, 0], ["Sn", "6b", 0, 0.5, 0.5], ["O", "12d", 0.25, 0, 0.5], ["O", "12e", 0.2412, 0, 0]], "relaxed_in": "r²SCAN+U (U = 1.7 eV on Mn)", "starting_structure": "a calculated one from the Alexandria database"}, "ground_state": {"method": "r²SCAN+U", "program": "dft", "energy_above_hull_meV_per_atom": 48, "band_gap_eV": 2.13, "band_gap_with_spin_orbit_eV": 2.13, "magnetic_order": "antiferromagnetic", "kind_of_order_is_decided_in_this_method": false}, "notes_on_the_results": {"notes": ["Whether the gap is direct is left open, since the calculated cell, of 40 atoms, is nearly 8 copies of a smaller one, whose bands it folds together.", "The gap with spin–orbit coupling is HSE06's, less the 0.01 eV that the coupling takes from the gap in r²SCAN+U on this structure.", "The remaining notes are on the crystal's structure and ground state.", "The magnetic order is undecided, since the lowest states are too close to rank with confidence.", "The gap depends on the order: in r²SCAN+U and on the same k-points, another state, with a net moment of 3.0 μB per formula unit, has a gap that is 0.13 eV narrower."]}, "run_times": {"this_property": ["HSE06 single point with band energies (40 atoms, 18 k-points, bands at 5 k-points, spin-polarised): 66 s on 32 vCPUs (AMD EPYC)."]}}